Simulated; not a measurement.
{"formula": "NiTh5Se4", "space_group": "I4/m", "property": "electric field gradients and quadrupole couplings", "method": {"name": "r²SCAN+rVV10", "program": "our DFT code", "known_error": "In our tests on 74 crystals, 83 quadrupole couplings of various elements lay typically 10% from the measured ones, and within 25% four times in five, though small ones can be far off."}, "notes": ["The gradients are for atoms at rest. Vzz is the tensor's principal value of largest size. A coupling is the size of eQVzz/h, for the isotope's tabulated quadrupole moment Q (Stone, IAEA, INDC(NDS)-0833, 2021). A site's number counts its element's sites in the structure's order.", "Spin–orbit coupling is left out, which can move the gradients at and beside Th. In our tests it moved some heavy elements' by next to nothing, and Bi's in Bi₂Se₃ by over half.", "The gradient at Ni is less sure than the known error says. In our repeats of gradients over 0.3 × 10²¹ V/m² that passed our other checks, our DFT code's and VASP's sizes differed by over a quarter at 17 of 48 sites of Ni and 12 of 44 of Ir, against 4% of all others.", "We haven't compared a gradient at Th1 and Th2 with measurement, so the known error doesn't cover it."], "caution": "Some of these results are doubtful; see the notes after them.", "structure": {"cell": {"a": 9.371, "c": 5.908}, "sites": [["Ni", "2a", 0, 0, 0], ["Th", "2b", 0, 0, 0.5], ["Th", "8h", 0.0994, 0.2804, 0], ["Se", "8h", 0.1931, 0.5917, 0]], "relaxed_in": "r²SCAN+rVV10", "starting_structure": "a calculated one from the Alexandria database"}, "values": {"sites": {"Ni": {"Vzz_1e21_V_per_m2": -3.85, "asymmetry": 0.0, "Vzz_axis": "along c (towards a neighbouring Th)", "isotope": "61Ni", "quadrupole_coupling_size_MHz": 15.1, "highest_NQR_line_MHz": 7.54}, "Th1": {"Vzz_1e21_V_per_m2": -30.1, "asymmetry": 0.0, "isotope": "229Th", "quadrupole_coupling_size_MHz": 2265, "highest_NQR_line_MHz": 680}, "Th2": {"Vzz_1e21_V_per_m2": -7.48, "asymmetry": 0.73, "isotope": "229Th", "quadrupole_coupling_size_MHz": 563, "highest_NQR_line_MHz": 156}, "Se": {"Vzz_1e21_V_per_m2": 2.97, "asymmetry": 0.24}}}, "ground_state": {"method": "r²SCAN+rVV10", "program": "our DFT code", "energy_above_hull_meV_per_atom": 0, "magnetic_order": "none"}, "notes_on_the_results": {"notes": ["By Löwdin's projections, Ni's d orbitals hold 8.72 electrons, and dxy + dx²−y² − (dxz + dyz)/2 − dz² is −0.05, with z along the axis of Vzz. These counts move charge from anions to cations, so they compare only between sites with like neighbours, and to about 0.03 electron. A positive imbalance makes Vzz more positive, but uneven p orbitals, which aren't counted, often outweigh it.", "At Th1, Th2 and Se, a coarser mesh of k-points may change the gradient by up to a quarter, or by 0.04 × 10²¹ V/m² where it is small."]}, "run_times": {"this_property": ["Our DFT code, r²SCAN+rVV10 single point with electric field gradients, 2 runs (10 atoms): 38 s (768 k-points) and 53 s (2,048 k-points) on 16 vCPUs (Intel Xeon).", "Our DFT code, r²SCAN+rVV10 single point (10 atoms, 360 k-points): 25 s on 16 vCPUs (Intel Xeon).", "Together these used 31 vCPU-minutes."]}}